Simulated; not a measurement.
{"material": "Hf0.5Zr0.5O2 with uncompensated vacancies on 1.56% of the O sites, as a (001) film at +2% biaxial strain", "series": ["Hf0.5Zr0.5O2 with n uncompensated anion vacancies, in a cell of 32 formula units, as a (001) film at +2% strain: the number n changes", "Hf0.5Zr0.5O2 with 1 uncompensated anion vacancy, in a cell of 32 formula units, as a (001) film: the strain changes", "Fluorite oxides with 1 uncompensated anion vacancy, in a cell of 32 formula units, as a (001) film at +2% strain: the host changes"], "method": "Plane-wave PAW DFT in our DFT code, with static nuclei, in a neutral periodic cell of 32 formula units, Hf16Zr16O63. Structures were searched with the learned potential PET-MAD, which also proposed the steps, and relaxed on r²SCAN+rVV10's forces at the k-point (¼, ¼, ¼). Values in r²SCAN, PBEsol and LDA are each relaxed again in that functional, on its own lattice, and HSE06's are single points on the r²SCAN+rVV10 structures. Energies, gaps and charges are taken on four k-points that include Γ, after a search for lower electronic states, which also tries spin in the main method, and in the others if the gap is narrow. A gap is between the last filled and the first empty level there, a defect's included. The smooth cutoff is centred at 570 eV, or 510 eV in HSE06. The film is a bulk cell with no surfaces, whose plane is held at this strain from the same composition's stress-free polar phase (positive is tensile). It can stretch and shear out of that plane. The polar phase's long axis is a, its polar and spacer layers alternate along b, and its polar axis is c. Space groups are those of the pure oxides. The starting state was tested for a plateau by relaxing its atoms further, towards 0.001 eV/Å, and then its cell if they moved, and any fall of over 0.5 meV per formula unit was kept. The reversed states and any minimum on a route weren't tested so. The cations are in one fixed quasi-random arrangement. Coordinations are Hoppe's effective ones, with their weighted bond lengths. The dopants' and vacancies' sites aren't searched again in the reversed state, so it can differ in energy. Uniform reversal is a climbing elastic band on which the rows of anions along c are held in step, as is the ions' net shift along a and b. The atoms are otherwise free. A barrier is its top over the starting state. That top wasn't tested for a second unstable direction, so a lower way may lie beside it. The polarisation is half the charge that a reversal moves along c, by Berry phases. Those phases, and the images' and the reversed state's energies, are at (¼, ¼, ¼). The steepest slope is the field along c at which the band's own path would run downhill throughout. Nothing is relaxed in a field, so it only estimates the intrinsic coercive field. Real films switch by nuclei and moving walls, at lower fields. The free path holds no atoms, and its barrier depends on the cell's size. It was searched with PET-MAD, on which its way between the saddles rests. The other methods have only the saddle that is highest in the main one. PET-MAD would relax an uncompensated vacancy as a charged one, so it searched with those filled, and DFT refined the summits with them empty. So a path that begins at such a vacancy wasn't looked for.", "known_errors": ["The checks against measurements give mean differences, for r²SCAN+rVV10 unless another method is named. Our marks were set beforehand. A value's is in brackets, and changes between compositions or stresses have to be within 50% of their size, with 80% going the right way.", "The polarisation by the tetragonal route, against spontaneous ones inferred from Y-doped HfO2 films: 12% off on 3 values (mark 20%). This met our marks.", "That polarisation, against √3 times the remanent one of (111) HfO2 films with Ce, Y or Zr: 2.1 times as large on 5 values (mark 20%); the changes are 46% off; 2 of 2 go the right way. This missed our marks. A remanent value counts only the part of a film that is polar and switches.", "The steepest slope of a uniform reversal's energy against its polarisation, on the route where it's least, against the coercive fields along c of (111) HfO2 films with Ce, Y or Zr: 7.7 times as large on 5 values (mark 50%). This missed our marks. Films switch by nuclei and moving walls.", "Barriers have no measured values. Other dopants weren't checked, nor the effects of vacancies or strain.", "VASP's r²SCAN+rVV10 differs by 4% on 22 barriers (of 74 meV per formula unit on average).", "In undoped crystals, on 24 barriers (of 106 meV per formula unit on average), the differences from the RPA are 5% for r²SCAN+rVV10, 7% for r²SCAN, 5% for PBEsol, 9% for LDA and 12% for HSE06.", "The free path is searched twice, the second time harder, and the lower sound one is kept. ", "Our DFT code warns that the Berry phases' mesh is coarse, but 2×2×4 k-points changed 15 polarisations by 0.3% at most.", "Another quasi-random arrangement of the dopants changed 48 uniform barriers by 11% on average, and 37 meV per formula unit at most."], "doubts": ["Some of these results are doubtful; see the notes after them."], "starting_state": {"r²SCAN+rVV10": {"a_b_c_A": [5.354, 5.14, 4.995], "angles_deg": [89.8, 89.9, 90.0], "volume_per_cation_site_A3": 34.37, "by_element": {"Hf": {"coordination": 6.6, "bond_A": 2.145, "bader_charge_e": 2.73}, "Zr": {"coordination": 6.4, "bond_A": 2.156, "bader_charge_e": 2.62}, "O": {"coordination": 3.4, "bond_A": 2.15, "bader_charge_e": -1.36}}, "mean_anion_shifts_from_fluorite_A": {"tetragonal_along_a": 0.382, "polar_along_c": 0.276, "antipolar_along_c": 0.278}, "mean_stress_in_the_plane_GPa": 8.4}, "gap_eV": {"r²SCAN+rVV10": 1.69, "HSE06": 2.32}}, "uniform_reversal": {"by the tetragonal structure": {"motion": "The threefold oxygens go back through their fluorite sites, and the same layers end polar.", "barrier_meV_per_formula_unit": null, "polarisation_uC_per_cm2": {"r²SCAN+rVV10": 47.5, "r²SCAN": 44.5, "PBEsol": 48.4, "LDA": 52.2}, "reversed_state's_energy_meV_per_formula_unit": {"r²SCAN+rVV10": -0.4, "r²SCAN": -0.4, "PBEsol": -0.4, "LDA": -0.4}, "no_field": "The r²SCAN+rVV10 band left this route.", "r²SCAN+rVV10": {"tetragonal_minimum": "none, so the band may pass by other structures", "note": "A structure on the way lies below both polar states, so they're only metastable against it.", "anions'_mean_travel_against_the_cations_A": 0.552, "effective_charge_of_an_anion_over_that_travel_e": -1.88, "images": {"charge_switched_uC_per_cm2": [0.0, 4.7, 9.6, 14.1, 17.9, 24.6, 32.8, 40.5, 47.6, 47.0, 47.3, 47.8, 48.2, 48.5, 48.7, 48.7, 48.6, 48.2, 52.6, 58.1, 63.8, 70.2, 76.7, 80.8, 85.2, 90.2, 95.1], "energy_meV_per_formula_unit": [0.0, 8.9, 20.7, 21.4, 10.6, 9.6, 4.1, -25.1, -40.9, -5.5, 28.7, 48.6, 53.6, 52.7, 43.9, 23.2, -4.2, -29.9, -35.3, -4.6, 13.5, 17.3, 16.3, 19.3, 17.4, 7.4, -0.4], "largest_force_left_eV_per_A": 0.19}}, "top": {"r²SCAN+rVV10": {"a_b_c_A": [5.354, 5.14, 5.039], "angles_deg": [89.8, 94.4, 90.0], "volume_per_cation_site_A3": 34.57, "by_element": {"Hf": {"coordination": 5.8, "bond_A": 2.106, "bader_charge_e": 2.73}, "Zr": {"coordination": 6.0, "bond_A": 2.142, "bader_charge_e": 2.62}, "O": {"coordination": 3.1, "bond_A": 2.128, "bader_charge_e": -1.36}}, "mean_anion_shifts_from_fluorite_A": {"tetragonal_along_a": 0.342, "polar_along_c": -0.005, "antipolar_along_c": -0.006}, "mean_stress_in_the_plane_GPa": 5.7}, "gap_eV": {"r²SCAN+rVV10": 1.68, "HSE06": 2.32}}}, "with the layers changing roles": {"motion": "The spacer layers turn polar as the polar ones turn into spacers. Halfway is the Pbcn structure, or the tetragonal one where the antipolar shift vanishes.", "barrier_meV_per_formula_unit": {"r²SCAN+rVV10": 27.8, "r²SCAN": 21.1, "PBEsol": 25.6, "LDA": 34.0, "HSE06": 19.0}, "HSE06_along_the_band": {"about": "The r²SCAN+rVV10 top is image 13, where the start is 0. HSE06 was run on each inner image whose r²SCAN+rVV10 energy over the start is positive and exceeds 80% of HSE06's at that top, and its highest counts as its top. Its own path wasn't relaxed.", "energy_by_image_meV_per_formula_unit": {"2": 10.5, "3": 11.1, "10": 0.9, "12": 8.8, "13": 19.0, "the band's end": 9.3}}, "polarisation_uC_per_cm2": {"r²SCAN+rVV10": 46.7, "r²SCAN": 43.6, "PBEsol": 47.6, "LDA": 51.4}, "steepest_slope_as_a_field_there_and_back_MV_per_cm": {"r²SCAN+rVV10": [25.5, 21.1], "r²SCAN": [26.9, 21.9], "PBEsol": [26.8, 21.8], "LDA": [31.4, 30.0]}, "reversed_state's_energy_meV_per_formula_unit": {"r²SCAN+rVV10": 9.9, "r²SCAN": 9.6, "PBEsol": 9.4, "LDA": 9.1}, "antipolar_shift_near_halfway_A": {"r²SCAN+rVV10": 0.26, "r²SCAN": 0.26, "PBEsol": 0.25, "LDA": 0.26}, "r²SCAN+rVV10": {"note": "A structure on the way lies below both polar states, so they're only metastable against it.", "anions'_mean_travel_against_the_cations_A": 0.536, "effective_charge_of_an_anion_over_that_travel_e": -1.9, "images": {"charge_switched_uC_per_cm2": [0.0, 4.5, 8.8, 12.3, 18.2, 25.4, 34.2, 42.6, 51.4, 59.3, 68.5, 75.7, 78.2, 82.6, 93.4], "energy_meV_per_formula_unit": [0.0, 7.9, 18.9, 22.7, 12.7, 9.7, -1.6, -36.9, -38.3, 1.9, 16.7, 12.0, 18.7, 27.8, 9.9], "largest_force_left_eV_per_A": 0.07}}, "top": {"r²SCAN+rVV10": {"a_b_c_A": [5.354, 5.14, 5.039], "angles_deg": [89.7, 87.8, 90.0], "volume_per_cation_site_A3": 34.64, "by_element": {"Hf": {"coordination": 6.4, "bond_A": 2.126, "bader_charge_e": 2.73}, "Zr": {"coordination": 6.2, "bond_A": 2.139, "bader_charge_e": 2.62}, "O": {"coordination": 3.2, "bond_A": 2.134, "bader_charge_e": -1.36}}, "mean_anion_shifts_from_fluorite_A": {"tetragonal_along_a": 0.392, "polar_along_c": -0.2, "antipolar_along_c": 0.256}, "mean_stress_in_the_plane_GPa": 5.6}, "gap_eV": {"r²SCAN+rVV10": 1.61, "HSE06": 2.22}}}, "across the cation planes": {"motion": "The threefold oxygens go on through a plane of cations, by the Pbcm structure. That moves charge the opposite way to the other two routes.", "barrier_meV_per_formula_unit": {"r²SCAN+rVV10": 137.9, "r²SCAN": 159.0, "PBEsol": 139.2, "LDA": 123.6, "HSE06": 179.6}, "polarisation_uC_per_cm2": {"r²SCAN+rVV10": 68.9, "r²SCAN": 71.4, "PBEsol": 68.4, "LDA": 66.5}, "steepest_slope_as_a_field_there_and_back_MV_per_cm": {"r²SCAN+rVV10": [14.0, 14.0], "r²SCAN": [15.3, 15.3], "PBEsol": [14.3, 14.5], "LDA": [13.7, 13.7]}, "reversed_state's_energy_meV_per_formula_unit": {"r²SCAN+rVV10": -0.3, "r²SCAN": -0.3, "PBEsol": -0.3, "LDA": -0.2}, "r²SCAN+rVV10": {"anions'_mean_travel_against_the_cations_A": 0.717, "effective_charge_of_an_anion_over_that_travel_e": -2.1, "images": {"charge_switched_uC_per_cm2": [0.0, 8.5, 19.7, 34.2, 50.9, 68.9, 87.2, 104.1, 118.4, 129.6, 137.9], "energy_meV_per_formula_unit": [0.0, 8.8, 37.6, 81.0, 121.3, 137.9, 120.6, 79.6, 36.5, 8.1, -0.3], "largest_force_left_eV_per_A": 0.08}}, "top": {"r²SCAN+rVV10": {"a_b_c_A": [5.354, 5.14, 4.795], "volume_per_cation_site_A3": 32.99, "by_element": {"Hf": {"coordination": 6.4, "bond_A": 2.145, "bader_charge_e": 2.72}, "Zr": {"coordination": 6.3, "bond_A": 2.16, "bader_charge_e": 2.6}, "O": {"coordination": 3.2, "bond_A": 2.143, "bader_charge_e": -1.35}}, "mean_anion_shifts_from_fluorite_A": {"tetragonal_along_a": 0.383, "polar_along_c": 0.609, "antipolar_along_c": 0.609}, "mean_stress_in_the_plane_GPa": 8.8}, "gap_eV": {"r²SCAN+rVV10": 1.94, "HSE06": 2.56}}}}, "easiest_uniform_route": {"r²SCAN+rVV10": "with the layers changing roles", "r²SCAN": "with the layers changing roles", "PBEsol": "with the layers changing roles", "LDA": "with the layers changing roles", "HSE06": "with the layers changing roles"}, "lowest_free_path_found": {"search": "PET-MAD relaxed 14 paths, towards 3 reversed states. The one that was kept, by its r²SCAN+rVV10 top, began as the route by the tetragonal structure, taken as a moving front. It has 4 high summits in PET-MAD, of which r²SCAN+rVV10 refined 2.", "barrier_meV_per_formula_unit": {"r²SCAN+rVV10": 25.4, "LDA": 26.8, "HSE06": 2.9}, "PET-MAD": {"deepest_well_on_the_way_under_both_polar_states_meV_per_formula_unit": 75}, "r²SCAN+rVV10": {"barrier_eV_per_cell": 0.81, "barrier_over_the_lowest_uniform_one": 0.91, "rows_of_oxygen_at_the_top": {"under a fifth of the way": 0, "on their way": 8, "over four fifths of the way": 0}}, "top": {"r²SCAN+rVV10": {"a_b_c_A": [5.354, 5.14, 5.104], "angles_deg": [90.7, 97.9, 90.0], "volume_per_cation_site_A3": 34.78, "by_element": {"Hf": {"coordination": 6.1, "bond_A": 2.11, "bader_charge_e": 2.72}, "Zr": {"coordination": 6.1, "bond_A": 2.126, "bader_charge_e": 2.61}, "O": {"coordination": 3.1, "bond_A": 2.12, "bader_charge_e": -1.35}}, "mean_anion_shifts_from_fluorite_A": {"tetragonal_along_a": 0.384, "polar_along_c": 0.005, "antipolar_along_c": -0.091}, "mean_stress_in_the_plane_GPa": 1.6}, "gap_eV": {"r²SCAN+rVV10": 1.73, "HSE06": 2.37}}}, "changes": {"from": "Hf0.5Zr0.5O2 with uncompensated vacancies on 1.56% of the O sites, as a (001) film at 0% biaxial strain", "the barrier to uniform reversal with the layers changing roles, in meV per formula unit": "Not compared, as the two cases' bands pass by different structures halfway.", "the barrier to uniform reversal across the cation planes, in meV per formula unit": {"r²SCAN+rVV10": -2.0, "r²SCAN": 3.9, "PBEsol": -3.8, "LDA": -12.3, "HSE06": 4.9, "methods_agree_on_the_sign": "no"}, "the barrier on the lowest free path found, in meV per formula unit": {"r²SCAN+rVV10": -10.4, "LDA": -8.0, "HSE06": -36.5, "methods_agree_on_the_sign": "yes among these, but there is no value in r²SCAN and PBEsol", "note": "The two paths lead to different reversed states, by different routes, which the methods can rank differently."}, "the polarisation that reverses by the tetragonal structure, in μC/cm²": {"r²SCAN+rVV10": -7.3, "r²SCAN": -8.2, "PBEsol": -7.0, "LDA": -5.5, "methods_agree_on_the_sign": "yes"}, "the polarisation that reverses across the cation planes, in μC/cm²": {"r²SCAN+rVV10": 2.5, "r²SCAN": 3.5, "PBEsol": 2.3, "LDA": 0.8, "methods_agree_on_the_sign": "yes"}}, "r²SCAN+rVV10_structure_at_the_top_with_the_layers_changing_roles": {"cell_A": [[10.709, 0.0, 0.0], [0.0, 10.281, 0.0], [0.391, 0.055, 10.07]], "fractional_positions": {"Hf": "0.0105 0.9911 0.0383; 0.0203 0.9867 0.5303; 0.9821 0.2411 0.7697; 0.0118 0.4903 0.5408; 0.9836 0.7433 0.2730; 0.2611 0.2583 0.5385; 0.2706 0.7626 0.5290; 0.4805 0.2592 0.2853; 0.4835 0.2423 0.7713; 0.5221 0.4867 0.0304; 0.5119 0.4892 0.5385; 0.4826 0.7413 0.2698; 0.7314 0.9918 0.7851; 0.7715 0.2617 0.0304; 0.7605 0.2591 0.5388; 0.7617 0.7599 0.0394", "Zr": "0.9816 0.2590 0.2875; 0.0201 0.4887 0.0299; 0.9839 0.7585 0.7888; 0.2356 0.0072 0.2712; 0.2323 0.9920 0.7848; 0.2689 0.2648 0.0299; 0.2318 0.4910 0.2868; 0.2399 0.5094 0.7676; 0.2578 0.7572 0.0379; 0.5109 0.9908 0.0389; 0.5196 0.9878 0.5289; 0.4820 0.7585 0.7862; 0.7363 0.0085 0.2719; 0.7319 0.4915 0.2863; 0.7381 0.5075 0.7723; 0.7698 0.7630 0.5307", "O": "0.1737 0.0956 0.1007; 0.0640 0.0961 0.3573; 0.1708 0.0986 0.6168; 0.0643 0.0941 0.8645; 0.1125 0.3541 0.1589; 0.1344 0.3578 0.4133; 0.1103 0.3591 0.6629; 0.1676 0.3922 0.9152; 0.1710 0.5986 0.1197; 0.0625 0.5917 0.3640; 0.1729 0.5978 0.5993; 0.1069 0.8623 0.1623; 0.1633 0.8787 0.4130; 0.1114 0.8552 0.6581; 0.1319 0.8576 0.9103; 0.4195 0.1488 0.1207; 0.3137 0.1589 0.3644; 0.4234 0.1515 0.6029; 0.3135 0.1559 0.8548; 0.3629 0.3932 0.1598; 0.3852 0.3915 0.4129; 0.3607 0.3838 0.6614; 0.4171 0.3698 0.9137; 0.4247 0.6509 0.1009; 0.3140 0.6540 0.3558; 0.4176 0.6449 0.6205; 0.3106 0.6607 0.8626; 0.3584 0.8849 0.1631; 0.4141 0.8685 0.4129; 0.3606 0.8911 0.6583; 0.3845 0.8929 0.9113; 0.6744 0.0974 0.1012; 0.5642 0.0978 0.3553; 0.6716 0.1001 0.6190; 0.5644 0.0920 0.8628; 0.6109 0.3549 0.1592; 0.6339 0.3575 0.4126; 0.6094 0.3607 0.6632; 0.6670 0.3813 0.9150; 0.6715 0.6000 0.1180; 0.5632 0.5928 0.3649; 0.6733 0.5961 0.6026; 0.5654 0.5969 0.8573; 0.6089 0.8604 0.1625; 0.6644 0.8807 0.4131; 0.6113 0.8566 0.6592; 0.6369 0.8574 0.9112; 0.9194 0.1476 0.1201; 0.8129 0.1598 0.3654; 0.9240 0.1517 0.6011; 0.8143 0.1533 0.8563; 0.8598 0.3920 0.1600; 0.8845 0.3931 0.4143; 0.8595 0.3848 0.6632; 0.9171 0.3682 0.9135; 0.9263 0.6562 0.1012; 0.8145 0.6551 0.3548; 0.9200 0.6471 0.6222; 0.8193 0.6559 0.8679; 0.8588 0.8870 0.1628; 0.9142 0.8710 0.4139; 0.8609 0.8945 0.6596; 0.8844 0.8931 0.9124"}}, "notes_on_the_results": {"doubts": ["In r²SCAN+rVV10 the band by the tetragonal structure falls into another phase, and has its top between two forms of that, so its top (53.6 meV per formula unit) isn't counted as this route's barrier, and nor are the other methods'.", "In r²SCAN+rVV10 the band with the layers changing roles passes through a structure 38 meV per formula unit below both polar states. The barrier that is given counts from the start, and the climb out of that structure is larger.", "In r²SCAN and PBEsol no saddle was found near the free path's top, so it has no value there.", "In PET-MAD the free path passes through a structure 75 meV per formula unit below both polar states. The barrier that is given counts from the start, and the climb out of that structure is larger.", "On the free path HSE06 has only a point at the r²SCAN+rVV10 top, and is much lower there. Its own top may lie elsewhere on that path and be higher.", "The free path's top lies at 0.43 eV a cell in PET-MAD and 0.80 in r²SCAN+rVV10, where an atom has moved 0.21 Å from the path. So the search is a poor guide here, and it wasn't tested that this saddle still joins the two states."]}, "run_times": ["tighter r²SCAN+rVV10 relaxations of the phases in our DFT code, 5 runs (95 atoms): 46 to 100 s each on 8 vCPUs (AMD EPYC, Intel Xeon).", "one route's r²SCAN+rVV10 relaxations and elastic bands in our DFT code, with starts and steps from PET-MAD, 3 runs (95 atoms): 1,168 to 6,479 s each on 8 vCPUs (AMD EPYC, Intel Xeon).", "a search for paths with PET-MAD, and its r²SCAN+rVV10 saddles in our DFT code, 2 runs (95 atoms): 1,681 to 3,122 s each on 16 vCPUs (AMD EPYC, Intel Xeon).", "r²SCAN+rVV10 single points in our DFT code, with a search for lower electronic states and Bader charges (95 atoms): 3,714 s on 8 vCPUs (AMD EPYC).", "the phases, bands and saddle relaxed again in r²SCAN, in our DFT code, with steps from PET-MAD (95 atoms): 4,821 s on 8 vCPUs (AMD EPYC).", "tighter r²SCAN relaxations of the phases in our DFT code (95 atoms): 208 s on 8 vCPUs (AMD EPYC).", "r²SCAN single points in our DFT code, with a search for lower electronic states (95 atoms): 559 s on 8 vCPUs (AMD EPYC).", "the phases, bands and saddle relaxed again in PBEsol, in our DFT code, with steps from PET-MAD (95 atoms): 3,332 s on 8 vCPUs (Intel Xeon).", "tighter PBEsol relaxations of the phases in our DFT code (95 atoms): 248 s on 8 vCPUs (Intel Xeon).", "PBEsol single points in our DFT code, with a search for lower electronic states (95 atoms): 249 s on 8 vCPUs (Intel Xeon).", "the phases, bands and saddle relaxed again in LDA, in our DFT code, with steps from PET-MAD (95 atoms): 3,755 s on 8 vCPUs (AMD EPYC).", "tighter LDA relaxations of the phases in our DFT code (95 atoms): 166 s on 8 vCPUs (AMD EPYC).", "LDA single points in our DFT code, with a search for lower electronic states (95 atoms): 411 s on 8 vCPUs (Intel Xeon).", "HSE06 single points in our DFT code, with a search for lower electronic states, 3 runs (95 atoms): 38 to 69 s each on one H100.", "r²SCAN+rVV10 single points in our DFT code, with a search for lower electronic states and Berry phases (95 atoms): 2,786 s on 8 vCPUs (AMD EPYC).", "r²SCAN single points in our DFT code, with a search for lower electronic states and Berry phases (95 atoms): 3,427 s on 8 vCPUs (AMD EPYC 9755).", "PBEsol single points in our DFT code, with a search for lower electronic states and Berry phases (95 atoms): 940 s on 8 vCPUs (Intel Xeon).", "LDA single points in our DFT code, with a search for lower electronic states and Berry phases (95 atoms): 863 s on 8 vCPUs (AMD EPYC)."]}